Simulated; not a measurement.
{"formula": "GaRhTaO6", "space_group": "P4_2nm", "property": "altermagnetism and spin splitting", "method": {"name": "r²SCAN", "program": "dft", "known_error": "Its classing of a given order agreed with a second analysis for all 137 antiferromagnets in our tests, so it is as sure as the calculated order and structure."}, "notes": ["These values belong to the calculated collinear order, which may well not be the real one, and another order would have others.", "The values leave out spin–orbit coupling.", "The remaining notes are on the crystal's structure and ground state.", "The magnetic orders were compared without spin–orbit coupling, which is strong on Rh, and can change which is lowest.", "r²SCAN can choose the wrong magnetic order, or give one to a crystal that really has none."], "caution": "The crystal's structure or ground state is in some doubt; see the notes after the results.", "structure": {"cell": {"a": 4.605, "c": 9.118}, "sites": [["Ga", "2a", 0, 0, 0], ["Rh", "2a", 0, 0, 0.3331], ["Ta", "2a", 0, 0, 0.6615], ["O", "4c", 0.1948, 0.1948, 0.1665], ["O", "4c", 0.1981, 0.1981, 0.8322], ["O", "4c", 0.2012, 0.2012, 0.5035]], "relaxed_in": "r²SCAN", "starting_structure": "a calculated one from the Alexandria database"}, "values": {"is_altermagnet": false, "largest_spin_moment_within_a_sphere_μB": 0.47, "best_other_order_less_best_altermagnet_meV_per_magnetic_atom": -6.6}, "ground_state": {"method": "r²SCAN", "program": "dft", "energy_above_hull_meV_per_atom": 79, "magnetic_order": "antiferromagnetic"}, "notes_on_the_results": {"notes": ["In the calculated order, spins are opposed in all of the Rh–Rh pairs at 4.61 Å and in half at 5.60 Å. The real crystal's pattern can be another.", "It isn't an altermagnet, since a translation takes one spin's atoms to the other's, which makes the two spins' bands the same at every k-point. Of the orders that were searched, the best altermagnet lies 6.6 meV per Rh higher.", "The remaining notes are on the crystal's structure and ground state.", "Without a U, the gap in r²SCAN of a compound with moments on an open d shell can be several times too narrow."]}}